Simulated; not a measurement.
{"formula": "ZrTiS4", "space_group": "P-3m1", "property": "refractive index and optical absorption", "method": {"name": "r²SCAN+rVV10 by independent particles, moved to HSE06's gap, without excitons, local fields, phonons or spin–orbit coupling", "program": "dft", "known_error": "In our tests on 54 crystals with direct gaps over 1.2 eV, it missed the refractive index measured below the gap by 3% on average, while Abbe numbers were about a quarter too high, and absorption near the edge was often only half the measured."}, "notes": ["Local fields would lower the index and the absorption most for light polarised perpendicular to its layers. In our tests on four layered semiconductors, that index less the one within the layers was 0.2 to 0.6 too high, so a large birefringence may be half the real one, and a small one many times too small or of the wrong sign.", "The onsets share the error of HSE06's gap. In our tests on 150 semiconductors to which it gave 1 to 4 eV, HSE06 missed the measured gap by 0.3 eV on average, and was up to about 1 eV too narrow in ionic ones."], "caution": "Some of these results are doubtful; see the notes after them.", "structure": {"cell": {"a": 3.553, "c": 11.576}, "sites": [["Zr", "1a", 0, 0, 0], ["Ti", "1b", 0, 0, 0.5], ["S", "2d", "1/3", "2/3", 0.1294], ["S", "2d", "1/3", "2/3", 0.6164]], "relaxed_in": "r²SCAN+rVV10", "starting_structure": "a calculated one from the Materials Project"}, "values": {"refractive_index_at_long_wavelengths": 3.23, "electronic_permittivity": 10.4, "refractive_index_at_589_nm": 3.74, "refractive_index_at_589_nm_by_polarisation": {"across c": 3.84, "along c": 3.53}, "birefringence_at_long_wavelengths": 0.602, "birefringence_at_589_nm": 0.303, "abbe_number": null, "onset_of_direct_absorption_at_1_per_μm_eV": 1.39, "onset_above_band_gap_eV": 0.28, "onset_of_direct_absorption_at_10_per_μm_eV": 1.85, "direct_absorption_at_589_nm_per_μm": 12, "efficiency_of_an_ideal_solar_cell_0.5_μm_thick_by_direct_absorption_percent": 25.0}, "ground_state": {"method": "r²SCAN+rVV10", "program": "dft", "energy_above_hull_meV_per_atom": 32, "magnetic_order": "none"}, "notes_on_the_results": {"notes": ["Every transition is moved up by 0.62 eV, which makes the least direct gap 1.28 eV, as in HSE06. The band gap in HSE06 is 1.10 eV, and without phonons nothing is absorbed between the two.", "The transition across r²SCAN+rVV10's least direct gap, at Γ, is weak: its Kane energy 2|p|²/m is 0.04 eV, as a mean over polarisations (0.06 across c and 0.00 along c). That is summed over the 2 transitions within about 0.03 eV of the lowest. The first transition at that point whose mean Kane energy is 1 eV or more lies 0.13 eV higher.", "Some polarisation reaches 1 per μm at 1.38 eV, and at 1.60 eV all of them do, a spread of 0.22 eV. By axis, it is first reached at 1.38 eV across c and 1.60 eV along c.", "Up to 8 eV, the mean ε₂, smoothed by 0.1 eV, has peaks of 16 at 2.9 eV and 7.6 at 6.5 eV.", "Light of 589 nm lies above the direct gap, so the index there is the real part of a complex one, which we haven't tested and which can change fast with the wavelength. The mean index rises by 0.2610 from 656 to 486 nm, for an Abbe number of 10.5, which doesn't count, since the crystal absorbs at or near those wavelengths.", "Sunlight (AM1.5G) offers 44.1 mA/cm² above the band gap of 1.10 eV, of which a film 500 nm thick on a mirror, with no reflection at its front, absorbs 33.7 by direct transitions. With only the radiative loss of a perfect absorber with that gap, a film's efficiency would be 25.0%.", "The remaining notes are on the crystal's structure and ground state.", "Another structure of this formula, one built by analogy in space group P2/m, lies 9 meV per atom below the crystal.", "At its size, the gap in r²SCAN+rVV10 is typically 20 to 40% too narrow, by our tests, and can be under half the real one."]}, "run_times": {"this_property": ["HSE06 single point with band energies (6 atoms, 144 k-points, bands at 3 k-points): 11 s on 16 vCPUs (AMD EPYC).", "r²SCAN+rVV10 single point with independent-particle optics (6 atoms, 300 k-points, 59 bands, k·p interpolation between the k-points): 32 s on 4 vCPUs (AMD EPYC).", "r²SCAN+rVV10 single point with independent-particle optics (6 atoms, 300 k-points, 1 k-point for the optics, 20 empty bands): 16 s on 4 vCPUs (AMD EPYC).", "Together these used 6.1 vCPU-minutes."]}}